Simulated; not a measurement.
{"formula": "LiNiAsO4", "space_group": "Imma", "property": "magnetic ground state among collinear orders", "method": {"name": "r²SCAN+U (U = 2.4 eV on Ni)", "program": "dft", "known_error": "On oxides and halides with a U in our tests, it told rightly whether a magnet has a net moment or is an antiferromagnet in 158 of 184, missed measured ordered moments by 0.3 μB on average, and gave an order to 10 of 11 that really have none. Its competing phases and elements may have used any of our builds. Put on one zero, their energies agreed within 0.13 meV per atom in nine of ten, but about one magnetic run in fifty ended in another state."}, "notes": ["The moments are spins alone, and a site's is that within a sphere whose radius is about 0.4 of its atom's shortest bond.", "A label such as O2 counts that element's sites, in the structure's order.", "In our tests on oxides of divalent Mn or Ni, the gap in r²SCAN with a U was mostly too narrow, by up to 1.8 eV."], "caution": "Some of these results are doubtful; see the notes after them.", "structure": {"cell": {"a": 5.684, "b": 5.87, "c": 8.092}, "sites": [["Li", "4c", 0.25, 0.25, 0.25], ["Ni", "4a", 0, 0, 0], ["As", "4e", 0, 0.25, 0.6304], ["O", "8h", 0, 0.0103, 0.7462], ["O", "8i", 0.2436, 0.25, 0.504]], "relaxed_in": "r²SCAN+U (U = 2.4 eV on Ni)", "starting_structure": "a calculated one from the Materials Project"}, "values": {"magnetic_order": "antiferromagnetic", "kind_of_order_is_decided_in_this_method": true, "net_moment_μB_per_formula_unit": 0.0, "site_moments_μB": {"Ni": [1.7, -1.7], "O2": [0.06, -0.06]}, "list_of_orders": [{"order": "the ground state's order (spins opposed in none of the Ni–Ni pairs at 2.94 Å, all at 4.94 Å and none at 5.68 Å)", "energy_meV_per_magnetic_atom": -10.6}, {"order": "spins opposed in none of the Ni–Ni pairs at 2.94 Å, half at 4.94 Å and all at 5.68 Å", "energy_meV_per_magnetic_atom": -9.4}, {"order": "spins opposed in all of the Ni–Ni pairs at 2.94 Å, none at 4.94 Å and none at 5.68 Å", "energy_meV_per_magnetic_atom": -8.8}, {"order": "spins opposed in half of the Ni–Ni pairs at 2.94 Å, half at 4.94 Å and all at 5.68 Å", "energy_meV_per_magnetic_atom": -8.5}, {"order": "parallel spins", "energy_meV_per_magnetic_atom": 0}]}, "ground_state": {"method": "r²SCAN+U", "program": "dft", "energy_above_hull_meV_per_atom": 2}, "notes_on_the_results": {"notes": ["By their coarse meshes of k-points, the list's energies can be several meV off.", "Spins are parallel out to 2.94 Å, and opposed in all of the Ni–Ni pairs at 4.94 Å and in none at 5.68 Å. The spins form alternating (001) layers, 4.0 Å apart.", "This is the lowest state found from nine collinear starts. The list's distances and energies, per Ni, are from rougher runs with fewer k-points, on the structure relaxed from parallel spins. With the full k-points, and relaxed only where that promised a gain, this state lies 10.6 meV per Ni below parallel spins. Relaxing this order promised next to no gain, so its structure is the one to which the parallel start relaxed. The list leaves out further states, from −6.3 up."]}}